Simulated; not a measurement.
{"formula": "Na2HgPdF6", "space_group": "P1", "property": "relaxed structure and formation energy", "method": {"name": "r²SCAN", "program": "dft", "known_error": "On oxides and halides in our tests, it missed measured formation enthalpies by 0.07 eV per atom and volumes by 1% on average. Its competing phases and elements may have used any of our builds. Put on one zero, their energies agreed within 0.13 meV per atom in nine of ten, but about one magnetic run in fifty ended in another state."}, "notes": ["The values with spin–orbit coupling rest on a further run, with no atom moved. All the others leave it out.", "The hull is built from a list of measured and predicted phases of these elements, in the same method. Most of those were relaxed by a learned potential and then loosely by DFT, which in a few left the potential's cell as it was.", "In our tests the cohesive energies of 22 transition metals missed by 0.4 eV per atom on average, and a compound carries its elements' errors in proportion.", "A label such as Na1 counts that element's sites, in the structure's order.", "The formation energy is relative to bcc Na, solid Hg, fcc Pd (ferromagnetic in r²SCAN, unlike the real metal; the moments lower that metal by about 10 meV per Pd atom) and F₂ molecules.", "In our tests on compounds of Rh, Ir, Pd, Pt or Au with oxygen or a halogen, the gap in r²SCAN was typically 30 to 50% narrower than HSE06's, which may itself be too wide."], "caution": "Some of these results are doubtful; see the notes after them.", "values": {"formation_energy_eV_per_atom": -2.073, "energy_above_hull_meV_per_atom": 47, "cohesive_energy_eV_per_atom": 3.27, "band_gap_eV": 1.8, "gap_is_direct": false, "least_direct_gap_eV": 1.85, "density_g_per_cm3": 5.35, "volume_Å3_per_atom": 14.48, "magnetic_order": "none", "formation_energy_with_spin_orbit_eV_per_atom": -2.07, "band_gap_with_spin_orbit_eV": 1.74, "least_direct_gap_with_spin_orbit_eV": 1.8, "dimensions_of_bonding": 3, "is_polar": true, "nearest_neighbours_Å": {"Pd–F": 1.96, "Hg–F": 2.1, "Na–F": 2.19}, "neighbours": {"Na1": "7 F at 2.19 to 2.77 Å", "Na2": "6 F at 2.29 to 2.43 Å [distorted NaF₆ trigonal prism]", "Hg": "7 F (2 at 2.10 to 2.11 and 5 at 2.46 to 2.61 Å, the nearest two 169° apart)", "Pd": "4 F (1 at 1.96, 2 at 1.97 and 1 at 1.99 Å) [PdF₄ square]", "F1": "1 Pd at 1.99 Å, 2 Na at 2.39 and 2.77 Å and 2 Hg at 2.55 and 2.56 Å", "F2": "1 Pd at 1.97 Å, 1 Na at 2.34 Å and 2 Hg at 2.46 and 2.51 Å", "F3": "1 Pd at 1.97 Å and 3 Na (1 at 2.40 and 2 at 2.43 Å)", "F4 and F5": "1 Hg at 2.10 to 2.11 Å and 3 Na at 2.29 to 2.64 Å", "F6": "1 Pd at 1.96 Å, 1 Na at 2.19 Å and 1 Hg at 2.61 Å"}, "shortest_distances_of_other_pairs_Å": {"Na–Pd": 3.01, "Na–Hg": 3.39, "Hg–Pd": 3.51, "Na–Na": 3.68, "Hg–Hg": 3.89, "Pd–Pd": 3.89}, "lowest_mixture_of_other_formulas": [{"formula": "Na2PdF4", "space_group": "P2_1/c", "share_of_atoms": 0.7, "formation_energy_eV_per_atom": -2.337, "structure_is_from": "the Materials Project"}, {"formula": "HgF2", "space_group": "Fm-3m", "share_of_atoms": 0.3, "formation_energy_eV_per_atom": -1.614, "structure_is_from": "the Materials Project"}], "energy_above_that_mixture_meV_per_atom": 47}, "structure": {"cell": {"a": 3.889, "b": 6.712, "c": 6.786, "alpha": 58.03, "beta": 74.56, "gamma": 81.89}, "sites": [["Na", "1a", 0, 0, 0], ["Na", "1a", 0.3791, 0.4335, 0.0823], ["Hg", "1a", 0.7613, -0.0234, 0.5673], ["Pd", "1a", 0.2555, 0.4845, 0.5981], ["F", "1a", 0.2235, 0.2506, 0.5075], ["F", "1a", 0.2711, 0.7047, 0.7047], ["F", "1a", 0.5076, 0.2492, 0.8442], ["F", "1a", 0.6199, 0.7973, 0.9426], ["F", "1a", 0.8719, 0.2134, 0.1977], ["F", "1a", 0.9803, 0.7219, 0.3719]], "relaxed_in": "r²SCAN", "before_relaxation": {"source": "a calculated one from the Alexandria database", "space_group": "P1", "cell": {"a": 5.492, "b": 6.023, "c": 6.1, "alpha": 64.97, "beta": 67.17, "gamma": 89.72}, "sites": [["Na", "1a", 0, 0, 0], ["Na", "1a", 0.4544, 0.5042, 0.0277], ["Hg", "1a", 0.6919, 0.1164, 0.5526], ["Pd", "1a", 0.1819, 0.5952, 0.5959], ["F", "1a", 0.1209, 0.3735, 0.446], ["F", "1a", 0.2533, 0.7993, 0.7619], ["F", "1a", 0.3668, 0.3402, 0.7811], ["F", "1a", 0.6411, 0.8892, 0.9489], ["F", "1a", 0.7536, 0.2824, 0.1511], ["F", "1a", 0.987, 0.8344, 0.4154]]}}, "notes_on_the_results": {"notes": ["DFT reaches this structure both by itself and after a learned potential has taken the relaxation's first steps. No distortion of lower symmetry was looked for, except any that an order of spins or orbitals brings, so the crystal may be unstable against one.", "The crystal's relaxation moved far from the starting structure.", "Through its 7 F, Na1 shares edges with 4 Na, 3 Hg and 1 Pd, and corners with 3 Na and 2 Pd. Through its 6 F, Na2 shares edges with 2 Na, 3 Hg and 1 Pd, and corners with 5 Na (Na–F–Na 95 to 173°), 1 Hg and 1 Pd. Through its 7 F, Hg shares edges with 6 Na, 2 Hg and 1 Pd, and corners with 1 Na and 3 Pd. Through its 4 F, Pd shares edges with 2 Na and 1 Hg, and corners with 3 Na and 3 Hg.", "Another structure of this formula, one from the Materials Project in space group Fm-3m, lies 172 meV per atom above the crystal.", "No moments survive from a start with parallel spins.", "The band gap is indirect, from the zone-boundary point k = (0.5, 0.5, 0) to Γ. The least direct gap lies at Γ. Here k is in the reciprocal axes of the conventional cell."]}, "run_times": {"relaxation_and_ground_state": ["The learned potential PET-MAD, first guess at the structure, which DFT may not use (10 atoms): 15 s on 4 vCPUs (AMD EPYC).", "r²SCAN single point, 3 runs (10 atoms): from 13 s (45 k-points) to 37 s (64 k-points, spin-polarised) on 4 vCPUs (Intel Xeon), summing to 87 s.", "r²SCAN single point (10 atoms, 300 k-points): 14 s on 16 vCPUs (Intel Xeon).", "r²SCAN relaxation, 4 runs (10 atoms): from 7 s (80 k-points, 2 steps) to 30 s (72 k-points, 13 steps) on 16 vCPUs (Intel Xeon), summing to 65 s.", "r²SCAN relaxation, 2 runs (10 atoms, 45 k-points): 16 s (2 steps) and 45 s (10 steps) on 4 vCPUs (Intel Xeon).", "r²SCAN single point with band energies (10 atoms, 80 k-points, bands at 232 k-points): 8 s on 16 vCPUs (Intel Xeon).", "r²SCAN single point with band energies, 2 runs (10 atoms, 80 k-points): 22 s (bands at 15 k-points) and 27 s (bands at 29 k-points) on 4 vCPUs (Intel Xeon).", "r²SCAN+SOC single point with band energies (10 atoms, 45 k-points, bands at 14 k-points): 21 s on 16 vCPUs (Intel Xeon).", "Together these used 43 vCPU-minutes."]}}